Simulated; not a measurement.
{"formula": "ZrIrSn", "space_group": "P-62c", "property": "the formation energy and the cohesive energy", "method": {"name": "the RPA on formation and cohesion, starting from the crystal as relaxed in r²SCAN", "program": "VASP 6.6.1", "as_run": ["VASP calculated the energy by the RPA, with exact exchange, on r²SCAN's orbitals, for the structure that r²SCAN relaxed, and moved no atom."], "by_quantity": ["formation energy: RPA; from hcp Zr and white Sn", "cohesive energy: RPA"], "in_general": "Exact exchange plus correlation in the random-phase approximation (RPA), on r²SCAN's orbitals, for the relaxed crystal, its elements and most free atoms, without vibrations. It takes metals and magnets. In our tests it missed 41 measured formation enthalpies by 0.05 eV per atom on average, and r²SCAN by 0.07. Twelve light insulators' cohesive energies were 0.1 to 0.4 eV per atom below the measurements in Goldzak et al. (2022). VASP gives the exchange and correlation energies. In a second check, our DFT code repeats them for the crystal and most elements, but no free atom. Our own scripts combine and extrapolate runs with several cutoffs, k-meshes, boxes and frozen cores.", "caveats": ["The error is judged from the changes with the k-mesh and from tests against a second program. The cohesive energy's error also has an allowance for the free atoms, which is largest, and partly a guess, for an open d shell. Both errors leave out the RPA's own error.", "The RPA's orbitals, r²SCAN's and not PBEsol's, were chosen here partly because they matched measured energies and volumes slightly better, in tests that may have included this crystal."]}, "notes": ["VASP calculated the energy by the RPA, with exact exchange, on r²SCAN's orbitals, for the structure that r²SCAN relaxed, and moved no atom.", "The exact exchange has a correction for the frozen outer core of Sn, from separate runs with and without those shells in the valence.", "The error is judged from the changes with the k-mesh and from tests against a second program. The cohesive energy's error also has an allowance for the free atoms, which is largest, and partly a guess, for an open d shell. Both errors leave out the RPA's own error. Between two forms of one formula the elements cancel, which usually leaves an error of 0.01 to 0.025 eV per atom. The calculations went as far as 27 k-points for ZrIrSn, with reduced cutoffs on the finest mesh."], "structure": {"cell": {"a": 7.343, "c": 7.405}, "sites": [["Zr", "6h", 0.0185, 0.4045, 0.25], ["Ir", "2b", 0, 0, 0.25], ["Ir", "4f", "1/3", "2/3", 0.5385], ["Sn", "6g", 0.7299, 0, 0]], "relaxed_in": "r²SCAN", "starting_structure": "a calculated one from the Materials Project"}, "values": {"formation_energy_by_the_RPA_in_eV_per_atom": "-0.86 (from hcp Zr and white Sn)", "cohesive_energy_by_the_RPA_in_eV_per_atom": 6.35}, "notes_on_the_results": {"notes": ["Formation energy by the RPA: −0.86 ± 0.03 eV per atom, from hcp Zr (space group P6_3/mmc), fcc Ir (space group Fm-3m) and white Sn (space group I4_1/amd), whose energies were found beforehand. Solid Zr, Ir and Sn are as r²SCAN+rVV10 relaxed them.", "r²SCAN itself gives a formation energy of −0.832 eV per atom, from ω-Zr (space group P6/mmm, lower in r²SCAN than its usual form) and grey Sn (space group Fd-3m). From the RPA's forms of the elements it would give about −0.88.", "Cohesive energy by the RPA: 6.35 ± 0.13 eV per atom, from free atoms, without zero-point motion. For comparison, it gives 5.9 ± 0.3 for hcp Zr, 7.2 ± 0.3 for fcc Ir and 3.28 for white Sn, in eV per atom.", "r²SCAN itself gives a cohesive energy of 6.19 eV per atom. On the same structure as the RPA, exact exchange alone gives 2.5 eV per atom. All of these leave out spin–orbit coupling, which lowers a free atom of Ir or Sn, whose shell is open. That alone would make a measured cohesive energy lower, by up to about 0.38 eV per atom."], "on_the_method": {"uncertainty_of_the_calculation": {"formation energy": "0.03 eV per atom", "cohesive energy": "0.13 eV per atom"}}}, "run_times": {"this_calculation": ["Choice of k-meshes, 2 runs: 1 s each on 4 vCPUs (AMD EPYC).", "VASP, r²SCAN ground state (18 atoms, 12×12×12 k-mesh): 26 min on 16 vCPUs (AMD EPYC).", "VASP, RPA@r²SCAN total energy with its ground state (18 atoms, 6 k-points, 460 eV cutoff, all bands, 307 eV response cutoff): 16 h on 32 vCPUs (Intel Xeon).", "VASP, EXX@r²SCAN energy with its ground state, 2 runs (18 atoms, 2×2×2 k-mesh): 6.1 to 6.6 min each on 16 vCPUs (AMD EPYC).", "VASP, RPA@r²SCAN total energy at reduced cutoffs with its ground state, 3 runs (18 atoms, 380 eV cutoff, bands to 195 eV, 133 eV response cutoff): from 33 min (6 k-points) to 2.8 h (3×3×3 k-mesh) on 32 vCPUs (Intel Xeon), summing to 4.2 h.", "Together these used 666 vCPU-hours."]}}